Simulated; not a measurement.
{"formula": "Ba2YCu4O8", "space_group": "Cmmm", "property": "relaxed structure and ground state", "method": {"name": "PBE", "program": "dft", "in_general": "The crystal is relaxed with density functional theory in a plane-wave PAW code, using PBE, a GGA functional, with spin. DFT starts from a learned potential's guess (PET-MAD or PET-OMat) where that lies near the starting structure, and from the starting structure too where the guess goes far. A few collinear magnetic orders are tried wherever a moment survives, and the relaxation keeps the starting symmetry unless such an order lowers it. All this is at 0 K, for perfectly ordered crystals, without zero-point energy, spin–orbit coupling, a Hubbard U or long-range dispersion forces."}, "structure": {"cell": {"a": 3.886, "b": 27.509, "c": 3.884}, "sites": [["Ba", "4i", 0, 0.1354, 0], ["Y", "2a", 0, 0, 0], ["Cu", "4j", 0, 0.2873, 0.5], ["Cu", "4j", 0, 0.4388, 0.5], ["O", "4i", 0, 0.4478, 0], ["O", "4j", 0, 0.0518, 0.5], ["O", "4j", 0, 0.2185, 0.5], ["O", "4j", 0, 0.3543, 0.5]], "relaxed_in": "PBE", "starting_structure": "a measured one from the Crystallography Open Database", "before_relaxation": {"space_group": "Cmmm", "cell": {"a": 3.871, "b": 27.231, "c": 3.84}, "sites": [["Ba", "4i", 0, 0.135, 0], ["Y", "2a", 0, 0, 0], ["Cu", "4j", 0, 0.287, 0.5], ["Cu", "4j", 0, 0.4386, 0.5], ["O", "4i", 0, 0.4475, 0], ["O", "4j", 0, 0.0521, 0.5], ["O", "4j", 0, 0.2182, 0.5], ["O", "4j", 0, 0.3544, 0.5]]}}, "values": {"volume_Å3_per_atom": 13.84, "density_g_per_cm3": 5.96, "formation_energy_eV_per_atom": -1.667, "band_gap_eV": 0.0, "magnetic_order": "none"}, "measured": ["Measured at 295 K: a = 3.871 Å, b = 27.231 Å and c = 3.840 Å (Lightfoot et al., Acta Crystallographica C, 1991; COD 1000031). The relaxed volume is 2.6% larger. In the measured cell, the relaxed fractional coordinates put every atom within 0.02 Å of its measured place."], "notes_on_the_results": {"notes": ["Relaxed Ba₂YCu₄O₈: space group Cmmm, 15 atoms in the primitive cell, 13.84 Å³ per atom, 5.96 g/cm³", "Neighbours: Ba has 10 O (4 at 2.76, 4 at 3.00 and 2 at 3.01 Å). Y has 8 O (4 at 2.41 and 4 at 2.42 Å) [YO₈ cube]. Cu1 has 4 O (1 at 1.84, 1 at 1.89 and 2 at 1.95 Å) [CuO₄ square, angles 85 to 95°]. Cu2 has 5 O (4 at 1.96 and 1 at 2.32 Å) [CuO₅ square pyramid]. O1 and O2 have 2 Cu at 1.96 Å (165 to 166° apart), 2 Y at 2.41 to 2.42 Å and 2 Ba at 3.00 to 3.01 Å. O3 has 3 Cu (1 at 1.89 and 2 at 1.95 Å) and 2 Ba at 3.00 Å. O4 has 2 Cu at 1.84 and 2.32 Å (180° apart) and 4 Ba at 2.76 Å. The shortest Cu–Cu distance is 2.83 Å, Y–Cu 3.22 Å, Ba–Cu 3.42 Å, Ba–Y 3.72 Å, Ba–Ba 3.88 Å and Y–Y 3.88 Å.", "Formation energy: −1.667 eV per atom, from bcc Ba (space group Im-3m), hcp Y (space group P6_3/mmc), fcc Cu (space group Fm-3m) and O₂ molecules.", "Magnetism: no moments. No lower state came from starting with parallel or opposed spins.", "Band gap (PBE): none, so it is a metal. The density of states at the Fermi level, averaged over about 0.1 eV, is 0.24 per eV per atom."]}, "run_times": {"this_calculation": ["PBE single point, 16 runs: from 6 s (15 atoms, 96 k-points, light settings) to 32 s (30 atoms, 48 k-points, spin-polarised, light settings) on 4 vCPUs (AMD EPYC), summing to 4.2 min.", "PBE single point, 5 runs (30 atoms, spin-polarised, light settings): from 11 s (60 k-points) to 23 s (80 k-points) on 16 vCPUs, summing to 86 s.", "PBE relaxation (15 atoms, 196 k-points, 7 steps): 8 s on 16 vCPUs (AMD EPYC).", "PBE single point with band energies (15 atoms, 196 k-points, bands at 200 k-points): 10 s on 16 vCPUs (AMD EPYC).", "Together these used 45 vCPU-minutes."]}}